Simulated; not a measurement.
{"formula": "Zr4Os2C", "space_group": "Fd-3m", "property": "plasma frequency and Fermi velocity", "method": {"name": "r²SCAN", "program": "The DFT code and BoltzTraP2 26.3.1", "known_error": "In our tests on 28 metals, its plasma frequencies missed the measured ones by 13% in the median and were mostly too high, most of all in the magnets Fe and FeSn, at 1.7 and 2.6 times the measured."}, "notes": ["BoltzTraP2 interpolated the bands from 2024 irreducible k-points. The sums over the Fermi surface are at 300 K, without spin–orbit coupling. The plasma frequency is Drude's, unscreened. All electrons are taken to have one mean free path λ, which isn't calculated. Correlations that make electrons heavier are left out."], "values": {"plasma_frequency_eV": 1.97, "rms_fermi_velocity_1e5_m_per_s": 2.06, "resistivity_times_mean_free_path_1e-16_ohm_m2": 28.7}, "structure": {"origin_choice": 2, "cell": {"a": 12.46}, "sites": [["Zr", "16c", 0, 0, 0], ["Zr", "48f", 0.4379, 0.125, 0.125], ["Os", "32e", 0.209, 0.209, 0.209], ["C", "16d", 0.5, 0.5, 0.5]], "relaxed_in": "r²SCAN", "starting_structure": "a calculated one from the Materials Project"}, "ground_state": {"method": "r²SCAN", "program": "dft", "energy_above_hull_meV_per_atom": 97, "magnetic_order": "none"}, "notes_on_the_results": {"notes": ["On their own k-mesh, these sums have 0.60 states per eV and atom at the Fermi level."]}, "run_times": {"this_property": ["r²SCAN single point with band energies, 17 runs (28 atoms, 5×5×5 k-mesh): from 13 s (bands at 16 k-points) to 1.9 min (bands at 506 k-points) on 16 vCPUs (AMD EPYC), summing to 20 min.", "BoltzTraP2, band interpolation and Boltzmann transport, 7 runs (28 atoms, 11 bands): from 3 s (56 irreducible k-points) to 84 s (2,024 irreducible k-points) on 4 vCPUs (AMD EPYC), summing to 2.0 min.", "Together these used 5.4 vCPU-hours."]}}